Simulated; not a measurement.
{"formula": "NaScCr2O8·2H2O", "space_group": "C2/c", "property": "relaxed structure and formation energy", "method": {"name": "r²SCAN", "program": "dft", "known_error": "On oxides and halides in our tests, it missed measured formation enthalpies by 0.07 eV per atom and volumes by 1% on average. Its competing phases and elements may have used any of our builds. Put on one zero, their energies agreed within 0.13 meV per atom in nine of ten, but about one magnetic run in fifty ended in another state."}, "notes": ["A learned potential took the relaxation's first steps, and DFT finished it. No distortion of lower symmetry was looked for, except any that an order of spins or orbitals brings, so the crystal may be unstable against one.", "The hull is built from a list of measured and predicted phases of these elements, in the same method. Most of those were relaxed by a learned potential and then loosely by DFT, which in a few left the potential's cell as it was.", "In our tests the cohesive energies of 22 transition metals missed by 0.4 eV per atom on average, and a compound carries its elements' errors in proportion.", "The formation energy leaves out zero-point energy, which matters with so much hydrogen.", "A label such as O1 counts that element's sites, in the structure's order.", "Our list of phases has no other structure of this formula, so none was compared.", "In a chromate or an alkali metal's vanadate, the gap in r²SCAN can be too wide, as four were by 15 to 23% in our tests."], "structure": {"cell": {"a": 14.386, "b": 5.525, "c": 10.844, "beta": 111.59}, "sites": [["Na", "4e", 0, 0.6955, 0.25], ["Sc", "4c", 0.25, 0.25, 0], ["Cr", "8f", 0.0898, 0.2339, 0.4537], ["O", "8f", 0.0258, 0.2855, 0.1315], ["O", "8f", 0.1081, 0.2319, 0.6095], ["O", "8f", 0.1234, 0.0354, 0.9111], ["O", "8f", 0.1571, 0.4554, 0.4219], ["O", "8f", 0.22, 0.2677, 0.1765], ["H", "8f", 0.1525, 0.2743, 0.1786], ["H", "8f", 0.2283, 0.2236, 0.7344]], "relaxed_in": "r²SCAN", "before_relaxation": {"source": "a calculated one from the Open Quantum Materials Database", "space_group": "C2/c", "cell": {"a": 14.331, "b": 5.505, "c": 10.582, "beta": 110.44}, "sites": [["Na", "4e", 0, 0.7126, 0.25], ["Sc", "4c", 0.25, 0.25, 0], ["Cr", "8f", 0.0887, 0.2387, 0.4539], ["O", "8f", 0.0292, 0.2777, 0.1286], ["O", "8f", 0.1104, 0.2355, 0.6161], ["O", "8f", 0.1268, 0.027, 0.9075], ["O", "8f", 0.1509, 0.4704, 0.4151], ["O", "8f", 0.218, 0.2577, 0.1787], ["H", "8f", 0.1486, 0.2679, 0.1789], ["H", "8f", 0.23, 0.226, 0.7307]]}}, "values": {"formation_energy_eV_per_atom": -1.902, "energy_above_hull_meV_per_atom": 0, "cohesive_energy_eV_per_atom": 4.67, "band_gap_eV": 3.07, "gap_is_direct": false, "least_direct_gap_eV": 3.08, "density_g_per_cm3": 2.78, "volume_Å3_per_atom": 11.13, "magnetic_order": "none", "dimensions_of_bonding": 3, "is_polar": false, "nearest_neighbours_Å": {"O–H": 0.98, "Cr–O": 1.6, "Sc–O": 2.08, "Na–O": 2.48}, "neighbours": {"Na": "8 O at 2.48 to 2.70 Å", "Sc": "6 O (2 at 2.08, 2 at 2.09 and 2 at 2.11 Å) [ScO₆ octahedron, angles 86 to 94°]", "Cr": "4 O at 1.60 to 1.68 Å [CrO₄ tetrahedron]", "O1 and O2": "1 Cr at 1.60 to 1.61 Å and 1 Na at 2.58 to 2.70 Å", "O3 and O4": "1 Cr at 1.67 to 1.68 Å, 1 Sc at 2.08 to 2.09 Å (Cr–O–Sc 132 to 145°) and 1 Na at 2.48 to 2.69 Å", "O5": "2 H at 0.98 Å (112° apart) and 1 Sc at 2.11 Å", "H1": "1 O at 0.98 Å, facing 1 O at 1.70 Å (O–H···O 163°)", "H2": "1 O at 0.98 Å, facing 1 O at 1.76 Å (O–H···O 159°)"}, "shortest_distances_of_other_pairs_Å": {"Na–Cr": 3.31, "Sc–Cr": 3.44, "Na–Sc": 3.63}, "lowest_mixture_of_other_formulas": [{"formula": "NaScCr2O8", "space_group": "C2/m", "share_of_atoms": 0.667, "formation_energy_eV_per_atom": -2.33, "structure_is_from": "our own calculations"}, {"formula": "H2O", "space_group": "Cmc2_1", "share_of_atoms": 0.333, "formation_energy_eV_per_atom": -1.045, "structure_is_from": "the Materials Project"}], "energy_above_that_mixture_meV_per_atom": 0}, "notes_on_the_results": {"notes": ["Through its 8 O, Na shares edges with 2 Sc and 2 Cr, and corners with 4 Cr. Through its 6 O, Sc shares edges with 2 Na, and corners with 4 Cr. Through its 4 O, Cr shares an edge with 1 Na, and corners with 2 Na and 2 Sc.", "The formation energy is relative to bcc Na, hcp Sc (ferromagnetic in r²SCAN, unlike the real metal; the moments lower that metal by about 40 meV per Sc atom), antiferromagnetic bcc Cr, O₂ molecules and H₂ molecules.", "No moments survive from a start with parallel spins.", "The band gap is indirect, from the zone-boundary point k = (1, 0, 0) to the zone-boundary point k = (1, 0, −0.5). The least direct gap lies at a point near k = (0.78, 0, −0.28). Here k is in the reciprocal axes of the conventional cell."]}, "run_times": {"relaxation_and_ground_state": ["The learned potential PET-OMat, first guess at the structure, which DFT may not use (36 atoms): 12 s on 4 vCPUs (AMD EPYC).", "r²SCAN single point, 2 runs (36 atoms): 17 s (24 k-points, spin-polarised) and 18 s (98 k-points) on 16 vCPUs (Intel Xeon).", "r²SCAN relaxation (36 atoms, 24 k-points, 8 steps): 25 s on 16 vCPUs (Intel Xeon).", "r²SCAN single point with band energies, 2 runs (36 atoms, 30 k-points): 9 s (bands at 20 k-points) and 20 s (bands at 52 k-points) on 16 vCPUs (Intel Xeon).", "Together these used 25 vCPU-minutes."]}}